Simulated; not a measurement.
{"formula": "Ti5Nb2Mo4", "space_group": "P-1", "property": "relaxed structure and formation energy", "method": {"name": "r²SCAN", "program": "dft", "known_error": "On alloys and other crystals with few anions or none in our tests, it missed measured formation enthalpies by 0.05 eV per atom and volumes by 1.5% on average. Its competing phases and elements may have used any of our builds. Put on one zero, their energies agreed within 0.13 meV per atom in nine of ten, but about one magnetic run in fifty ended in another state."}, "notes": ["The hull is built from a list of measured and predicted phases of these elements, in the same method. Most of those were relaxed by a learned potential and then loosely by DFT, which in a few left the potential's cell as it was.", "In our tests the cohesive energies of 22 transition metals missed by 0.4 eV per atom on average, and a compound carries its elements' errors in proportion.", "The states at the Fermi level are averaged over about 0.1 eV.", "A label such as Ti1 counts that element's sites, in the structure's order.", "The formation energy is relative to ω-Ti (lower in r²SCAN than its usual form), bcc Nb and bcc Mo.", "Our list of phases has no other structure of this formula, so none was compared."], "structure": {"cell": {"a": 2.86, "b": 6.76, "c": 9.522, "alpha": 93.28, "beta": 93.94, "gamma": 96.87}, "sites": [["Ti", "1a", 0, 0, 0], ["Ti", "2i", 0.0929, 0.8016, 0.4559], ["Ti", "2i", 0.4379, 0.1132, 0.2744], ["Nb", "2i", 0.3856, 0.2762, 0.8171], ["Mo", "2i", 0.1817, 0.6325, 0.913], ["Mo", "2i", 0.2712, 0.4564, 0.3615]], "relaxed_in": "r²SCAN", "before_relaxation": {"source": "a calculated one from the Alexandria database", "space_group": "P-1", "cell": {"a": 2.854, "b": 6.81, "c": 9.547, "alpha": 92.84, "beta": 93.91, "gamma": 97.23}, "sites": [["Ti", "1a", 0, 0, 0], ["Ti", "2i", 0.0902, 0.8029, 0.4575], ["Ti", "2i", 0.4355, 0.1113, 0.2737], ["Nb", "2i", 0.3854, 0.2751, 0.816], ["Mo", "2i", 0.1816, 0.6341, 0.913], ["Mo", "2i", 0.2702, 0.4558, 0.3622]]}}, "values": {"formation_energy_eV_per_atom": -0.02, "energy_above_hull_meV_per_atom": 78, "cohesive_energy_eV_per_atom": 5.37, "band_gap_eV": 0.0, "states_at_fermi_level_per_eV_per_atom": 1.2, "unenhanced_sommerfeld_coefficient_mJ_per_K2_per_mol_of_atoms": 2.84, "density_g_per_cm3": 7.38, "volume_Å3_per_atom": 16.54, "magnetic_order": "none", "dimensions_of_bonding": 3, "is_polar": false, "nearest_neighbours_Å": {"Ti–Mo": 2.53, "Nb–Mo": 2.67}, "neighbours": {"Ti1": "4 Mo (2 at 2.69 and 2 at 3.23 Å), 4 Nb (2 at 2.81 and 2 at 3.22 Å) and 6 Ti (2 at 2.84, 2 at 2.86 and 2 at 3.26 Å)", "Ti2": "4 Mo (2 at 2.57 to 2.70 and 2 at 3.15 to 3.17 Å), 8 Ti at 2.81 to 3.44 Å and 2 Nb at 2.84 and 3.13 Å", "Ti3": "4 Mo (1 at 2.53, 1 at 2.74 and 2 at 3.15 Å), 8 Ti at 2.81 to 3.44 Å and 2 Nb at 2.84 and 3.35 Å", "Nb": "6 Mo (3 at 2.67 to 2.78 and 3 at 3.16 to 3.23 Å), 6 Ti at 2.81 to 3.35 Å and 2 Nb at 2.86 Å", "Mo1": "4 Nb (2 at 2.67 to 2.78 and 2 at 3.16 to 3.20 Å), 6 Mo at 2.68 to 3.20 Å and 4 Ti (2 at 2.69 to 2.74 and 2 at 3.15 to 3.23 Å)", "Mo2": "6 Ti (3 at 2.53 to 2.70 and 3 at 3.15 to 3.17 Å), 2 Nb at 2.70 and 3.23 Å and 6 Mo at 2.84 to 3.21 Å"}, "lowest_mixture_of_other_formulas": [{"formula": "Ti2Mo", "space_group": "C2/m", "share_of_atoms": 0.545, "formation_energy_eV_per_atom": -0.087, "structure_is_by_analogy": true}, {"formula": "Nb3Mo2", "space_group": "I4/mmm", "share_of_atoms": 0.227, "formation_energy_eV_per_atom": -0.117, "structure_is_from": "Alexandria"}, {"formula": "Ti2NbMo2", "space_group": "R-3m", "share_of_atoms": 0.227, "formation_energy_eV_per_atom": -0.107, "structure_is_from": "OQMD"}], "energy_above_that_mixture_meV_per_atom": 78}, "notes_on_the_results": {"notes": ["DFT reaches this structure both by itself and after a learned potential has taken the relaxation's first steps. No distortion of lower symmetry was looked for, except any that an order of spins or orbitals brings, so the crystal may be unstable against one.", "No lower state came from starting with parallel or opposed spins."]}, "run_times": {"relaxation_and_ground_state": ["The learned potential PET-MAD, first guess at the structure, which DFT may not use (11 atoms): 11 s on 4 vCPUs (Intel Xeon).", "r²SCAN single point, 2 runs (11 atoms, 56 k-points, spin-polarised): 46 to 51 s each on 4 vCPUs (Intel Xeon).", "r²SCAN single point, 21 runs: from 7 s (11 atoms, 192 k-points, light settings) to 57 s (22 atoms, 96 k-points, spin-polarised, light settings) on 16 vCPUs, summing to 7.4 min.", "r²SCAN relaxation, 2 runs (11 atoms): 17 s (84 k-points, 5 steps) and 25 s (216 k-points, 9 steps) on 16 vCPUs (AMD EPYC).", "r²SCAN single point with band energies (11 atoms, 240 k-points, bands at 642 k-points): 19 s on 16 vCPUs (AMD EPYC).", "Together these used 2.4 vCPU-hours."]}}